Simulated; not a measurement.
{"step": "Co(CO)(NO)* → Co(CO)* + NO*", "face": "CoSi₂(111)", "about": "Part of a network of reactions for the thermal atomic layer deposition of CoSi2 on itself. The slab was cut from the crystal at rev-vdW-DF2's lattice (a = 5.349 Å), and is 10.7 Å thick, with its lowest 50% of atoms held and Si outermost. In rev-vdW-DF2 it had the lowest surface energy of 18 endings of 9 low-index faces that aren't polar, each in its smallest cell, at chemical potentials midway between those of the film's equilibria with its two neighbouring solids. In rev-vdW-DF2's tests of this slab with Cl, CO and an adatom, a finer k-mesh than the energies' moved an energy of adsorption by up to 0.02 eV (1.6%), a wider cell (where the site was the same) by 0.01 eV (1.2%), and more held layers by 0.09 eV (7.5%), where the percentages are of those energies' mean size.", "method": "Plane-wave PAW DFT in our DFT code. rev-vdW-DF2 made the structures and vibrations, from starts that learned potentials proposed, and r²SCAN+rVV10, optB88-vdW and RPBE are single points on those structures. optB88-vdW is close kin to rev-vdW-DF2, so their agreement shows little, and RPBE has no dispersion, so it binds large fragments too weakly. A star marks what is adsorbed. Each fragment is alone in its cell on a clean face, where a film that grows is crowded and rough. Energies are electronic, with no zero-point energy unless they say so. The slab is Co36Si72, with its lowest 54 atoms held, in a cell of 1.12 nm² by 27.5 Å, with a dipole correction. Its k-mesh is 2×2 shifted for structures and 3×3 shifted for energies, which are extrapolated from a Gaussian smearing of 0.2 eV. Each energy had a search for lower electronic states. rev-vdW-DF2's also tested for a magnet, and the other methods have spin only where it found one. Wavenumbers are with the slab held still, so by the reduced mass the stretch of a bond to one of its atoms is too low, by up to about half where that atom is much the lighter. Reactants and products are each at their lowest found, and apart, from runs that aren't among those timed here. Atoms count as bonded within 1.22 times the sum of their covalent radii plus 0.1 Å, and hollows of different stacking aren't told apart.", "search": "The learned potential PET-MAD began 18 scans and 40 guesses with the bonds half made, and refined the lowest, which it also tried at 24 other places. Another learned potential climbed from 32 copies of the lowest tops. DFT tried 4 of the lowest paths, and a lower one may exist. Moves between sites and conformers are taken to be faster than the step. One calculator jumped between all these structures, which is the likely cause of any warning on its trajectory's energy.", "known_errors": ["Against 15 barriers of small molecules on Ru, Rh, Ir and NiAl, derived from measurements (three are those of functionals that match molecular beams, one of them RPBE), the mean absolute error was 0.41 eV (46% of the mean size) in rev-vdW-DF2, 0.50 (55%) in r²SCAN+rVV10, 0.35 (39%) in optB88-vdW and 0.16 (18%) in RPBE. On average rev-vdW-DF2 put the 7 from the gas 0.56 eV (77%) too low, the 5 splittings on the surface 0.29 eV (31%) too low and the 3 recombinations 0.28 eV (22%) too high. In rev-vdW-DF2, 29 differences between them of over 0.2 eV (0.87 on average) were 58% off, and 86% had the right sign. So rev-vdW-DF2 missed our pass mark (0.2 eV and 25%, with differences under 50% off and 85% right in sign). RPBE met it. Trends between faces are barely tested. No measured case had a halogen, a precursor or a large ligand, or was on Mo or a silicide.", "In all 26 whole reactions that were checked against tabulated enthalpies (of metal halides, carbonyls and RuO₄), all four methods put the way from the gaseous precursor to the film too far uphill, by a mean 1.6 to 1.9 eV a molecule (47% to 57% of the mean size). Their spread doesn't show this error, and how it's shared among the steps is unknown.", "A random 162 steps were searched again on PET-MAD alone, about three times as hard and from another seed. In rev-vdW-DF2 its top was over 0.1 eV lower (about 14% of a typical barrier) in 24, and that much higher in 11. Only 10 of the lower ones were converged saddles that lead to the products, and those were at most 0.5 eV lower.", "As a test of the program alone, VASP made r²SCAN+rVV10 single points on the same structures for 1099 steps of smaller fragments without spin. Its barriers differed from our DFT code's by a mean 0.004 eV (0.6% of their mean size), and by at most 0.03."], "outcome": "The top is a saddle that was converged on DFT's forces, with a negative curvature along its mode. DFT relaxations from its two sides gave the structures before and after it. Those could stop at 0.05 eV/Å, so either may be a shelf and no true minimum.", "top_above_the_reactants_eV": {"rev-vdW-DF2": 0.5, "r²SCAN+rVV10": 0.5, "optB88-vdW": 0.58, "RPBE": 0.25, "range": "0.33 eV, 72% of their mean size (0.08 eV without RPBE)"}, "reaction_energy_eV": {"rev-vdW-DF2": -0.1, "r²SCAN+rVV10": -0.1, "optB88-vdW": -0.09, "RPBE": -0.22, "range": "0.13 eV, 102% of their mean size (0.01 eV without RPBE)", "signs": "agree"}, "rates": {"about": "By transition-state theory, at kT/h over the highest in free energy of the top and the two sides, with no tunnelling, diffusion or count of equivalent paths. Where two fragments meet, a constant is per site, and is to be multiplied by both coverages. The adsorbate's atoms vibrate harmonically on a rigid slab, with imaginary modes and those under 50 cm⁻¹ raised to that, which understates the entropy of what is loosely bound.", "°C": [200, 300, 400], "forward": {"rev-vdW-DF2_zero_point_change_to_the_top_eV": 0.0, "rev-vdW-DF2_prefactor_over_the_top_at_300_°C_per_s": "2.1e+13", "log10_rate_constant_per_s": {"rev-vdW-DF2": [8.0, 8.9, 9.6], "r²SCAN+rVV10": [7.9, 8.9, 9.6], "optB88-vdW": [7.1, 8.2, 9.0], "RPBE": [10.6, 11.1, 11.5], "range": [3.5, 2.9, 2.5], "range_without_RPBE": [0.9, 0.7, 0.6]}}, "backward": {"rev-vdW-DF2_zero_point_change_to_the_top_eV": 0.01, "rev-vdW-DF2_prefactor_over_the_top_at_300_°C_per_s": "1.4e+13", "log10_rate_constant_per_s": {"rev-vdW-DF2": [6.5, 7.7, 8.5], "r²SCAN+rVV10": [6.5, 7.7, 8.6], "optB88-vdW": [5.8, 7.1, 8.0], "RPBE": [7.9, 8.8, 9.5], "range": [2.1, 1.7, 1.5], "range_without_RPBE": [0.7, 0.6, 0.6]}}}, "in_rev-vdW-DF2": {"apart": {"Co(CO)(NO)*": "Co to 3 Co and 4 Si; N to 1 Co and 1 Si; O to 1 Si", "Co(CO)*": "Co to 3 Co and 4 Si", "NO*": "N to 1 Co and 1 Si; O to 1 Si"}, "along_the_path": {"before": {"eV_against_the_top_on_the_structures_mesh": -0.36, "parting_Co1–N4_Å": 1.85, "bonded": "Co to 3 Co and 4 Si; N to 1 Co"}, "top": {"eV_against_the_top_on_the_structures_mesh": 0.0, "parting_Co1–N4_Å": 2.63, "bonded": "Co to 3 Co and 4 Si; N to 1 Co"}, "after": {"eV_against_the_top_on_the_structures_mesh": -0.41, "parting_Co1–N4_Å": 3.29, "bonded": "Co to 3 Co and 4 Si; N to 1 Co and 1 Si"}}, "at_the_top": {"bonds_to_the_slab_Å": {"Co1–Si(s)": [2.29, 2.3, 2.37, 2.37], "Co1–Co(s)": [2.56, 2.63, 2.63], "N4–Co(s)": [1.68]}, "own_bonds_Å": {"Co1–C2": 1.76, "C2–O3": 1.16, "N4–O5": 1.17}, "bader_charge_e": -0.59, "bader_charges_e": {"Co1": -0.01, "C2": 0.89, "O3": -1.1, "N4": -0.01, "O5": -0.36}, "work_function_eV": {"clean": 5.15, "with_it": 5.29}, "d_band_centre_of_the_bonded_atoms_when_clean_eV": -1.26, "largest_move_of_a_slab_atom_Å": 0.44, "wavenumbers_cm-1": "38 48 59 94 170 179 193 298 365 422 444 461 516 1721 1995", "structure_Å": "Co1 0.00 0.00 0.80; C2 0.23 0.14 2.54; O3 0.39 0.24 3.68; N4 -2.22 -1.27 1.41; O5 -2.44 -1.40 2.56; Si(s) -0.10 -0.06 -1.50; Co(s) 1.83 -1.11 -0.72; Co(s) -0.04 2.14 -0.72; Co(s) -2.02 -1.17 -0.25; Si(s) 0.12 -2.28 0.16; Si(s) -1.91 1.25 0.17; Si(s) 1.88 1.09 0.08"}}, "doubts": ["Some of these results are doubtful; see the notes after them."], "notes_on_the_results": {"doubts": ["On a rigid slab the saddle has no imaginary mode, so its lowest one is left out of the rates."]}, "run_times": ["a search for a fragment's poses with the learned potential PET-MAD (113 atoms): 1,453 s on 16 vCPUs (AMD EPYC).", "a search for a step's saddles with the learned potential PET-MAD (113 atoms): 2,127 s on 16 vCPUs (AMD EPYC).", "rev-vdW-DF2 search for a saddle and its ends in our DFT code, with the learned potential PET-MAD choosing the steps, 2 runs (113 atoms): 568 to 1,624 s each on 16 vCPUs (AMD EPYC).", "rev-vdW-DF2 relaxation of a slab in our DFT code (108 atoms): 32 s on 16 vCPUs (AMD EPYC).", "rev-vdW-DF2 single point on a slab in our DFT code, with a search for lower electronic states, 3 runs (108 to 113 atoms): 19 to 440 s each on 16 vCPUs (AMD EPYC).", "r²SCAN+rVV10 single point on a slab in our DFT code, with a search for lower electronic states, 2 runs (108 to 113 atoms): 115 to 251 s each on 16 vCPUs (AMD EPYC).", "optB88-vdW single point on a slab in our DFT code, with a search for lower electronic states, 2 runs (108 to 113 atoms): 45 to 86 s each on 16 vCPUs (AMD EPYC).", "RPBE single point on a slab in our DFT code, with a search for lower electronic states, 2 runs (108 to 113 atoms): 34 to 69 s each on 16 vCPUs (AMD EPYC).", "searches for saddles and their ends with a learned potential, and not DFT (113 atoms): 35 s on one shared H100.", "rev-vdW-DF2 force constants of an adsorbate by finite differences in our DFT code (113 atoms): 658 s on 16 vCPUs (AMD EPYC)."]}